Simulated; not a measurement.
{"material": "amorphous HfTiO₄ on InAs", "family": "amorphous insulators on silicon, germanium and other cubic channels", "design": {"channel": "InAs", "host": "Ti", "guest": "Hf", "share": 0.5, "nitrogen": 0}, "what": "one cell of amorphous HfTiO₄", "formula": "Hf17Ti17O68", "method": "Quenched from the melt with the learned potential PET-MAD, which also gave the vibrations, and relaxed with its cell in r²SCAN (our DFT code). The gap with vibrations is from one snapshot, so its difference from the gap at rest is noisy. A gap is at Γ. It passes over one filled level for every 20 anions, and up to as many empty ones that are spread over fewer than ten atoms. The optical permittivity is from r²SCAN in VASP.", "check_against_measurements": {"summary": "This method failed its check, against internal photoemission from one group on 12 channels and photoemission from seven groups on silicon. Between channels, a change in the insulator's conduction edge over the channel's valence edge was 0.68 eV off (root mean square), where 0.5 was allowed and predicting no change gives 0.70. A change of insulator was 0.69 eV off for electrons, against 0.64, and 0.87 for holes, against 0.92. Without silica, both were about twice as far off as predicting no change. Against internal photoemission, the conduction edges of insulators other than silica lay 0.5 eV too low on silicon, on average, and 0.5 eV too high on germanium. Barriers for holes were 0.7 eV too high on average, and Al₂O₃'s and HfO₂'s on silicon 0.9 to 2.3 eV too high. Nine of the alloy channels weren't compared, SiGe among them. The channel's gap, which the barrier for electrons subtracts, is unchecked, as are the density, the permittivity and the bonds.", "properties": {}}, "caveats": ["By our own rule, a cell is partly crystallised if its cations' strongest Bragg peak is over half a perfect crystal's. Glassy ones have 0.15 to 0.4 of it, and some lie between.", "The hybrid's gaps of these glasses can miss those of real films by about 2 eV either way. Silica's is 9.9 eV against a measured 8.9 (Afanas'ev and Stesmans, 2000)."], "quench_ps": 14.1, "partly_crystallised": false, "density_g_cm3": 6.199, "optical_permittivity_zz": 4.474, "gap_ev": {"r2scan": 3.304, "hse06": 4.496, "dielectric_dependent_pbe0": 5.011, "dielectric_dependent_pbe0_with_vibrations": 5.129}, "cations": {"Hf": {"anions_around": 6.294, "median_bond_angstrom": 2.103}, "Ti": {"anions_around": 5.353, "median_bond_angstrom": 1.939}}, "largest_force_left_ev_angstrom": 0.051, "structure_from_learned_potential": {"lattice_angstrom": [[10.954, 0.0, 0.0], [0.0, 10.954, 0.0], [0.0, 0.0, 10.954]], "sites_fractional": [["O", 0.5485, 0.8436, 0.7533], ["Hf", 0.7645, 0.0182, 0.0408], ["Hf", 0.1164, 0.2697, 0.9278], ["Hf", 0.7436, 0.5791, 0.0301], ["O", 0.5417, 0.3095, 0.8041], ["O", 0.8943, 0.2298, 0.6568], ["O", 0.1498, 0.9281, 0.0573], ["Hf", 0.2403, 0.7898, 0.987], ["Hf", 0.5956, 0.0492, 0.5826], ["Ti", 0.4628, 0.7738, 0.6227], ["O", 0.9245, 0.6191, 0.4935], ["O", 0.2628, 0.3041, 0.8097], ["Hf", 0.868, 0.0803, 0.7548], ["Ti", 0.1583, 0.584, 0.1693], ["O", 0.6871, 0.4284, 0.9288], ["O", 0.6379, 0.6494, 0.882], ["O", 0.3268, 0.2887, 0.5281], ["O", 0.8575, 0.6888, 0.9196], ["Ti", 0.4782, 0.2689, 0.4183], ["O", 0.9422, 0.0308, 0.0875], ["Ti", 0.3786, 0.1764, 0.1081], ["Hf", 0.7298, 0.8013, 0.8226], ["O", 0.1182, 0.8545, 0.8404], ["O", 0.7564, 0.1496, 0.9029], ["O", 0.42, 0.5321, 0.2618], ["O", 0.933, 0.9632, 0.6366], ["O", 0.4694, 0.331, 0.0788], ["O", 0.5462, 0.2269, 0.573], ["O", 0.1399, 0.0767, 0.2735], ["Hf", 0.9152, 0.8195, 0.5287], ["O", 0.7194, 0.4722, 0.6639], ["O", 0.2007, 0.6139, 0.331], ["Ti", 0.9077, 0.2072, 0.4966], ["O", 0.2677, 0.8476, 0.337], ["O", 0.2127, 0.5655, 0.6543], ["O", 0.0803, 0.6802, 0.0514], ["O", 0.7483, 0.7165, 0.1596], ["Hf", 0.1982, 0.2319, 0.3881], ["O", 0.7867, 0.7459, 0.6588], ["O", 0.2354, 0.4573, 0.0985], ["O", 0.7587, 0.113, 0.4846], ["O", 0.0409, 0.1146, 0.8585], ["Ti", 0.5914, 0.4747, 0.281], ["O", 0.572, 0.5462, 0.1156], ["O", 0.3583, 0.2479, 0.2866], ["O", 0.7491, 0.7952, 0.4328], ["Hf", 0.7038, 0.1337, 0.3005], ["O", 0.0633, 0.1408, 0.4873], ["O", 0.4998, 0.9031, 0.5153], ["Hf", 0.3213, 0.4926, 0.5187], ["O", 0.0015, 0.5287, 0.2476], ["O", 0.4044, 0.4516, 0.6853], ["Ti", 0.153, 0.7363, 0.7047], ["O", 0.4064, 0.5183, 0.9103], ["O", 0.4074, 0.0332, 0.1787], ["O", 0.5447, 0.0914, 0.389], ["O", 0.9074, 0.3725, 0.4443], ["O", 0.6878, 0.1698, 0.1187], ["O", 0.7077, 0.0013, 0.7141], ["Hf", 0.6211, 0.2632, 0.9657], ["O", 0.5035, 0.7972, 0.2864], ["O", 0.563, 0.6367, 0.635], ["O", 0.6663, 0.5834, 0.3713], ["O", 0.3065, 0.684, 0.127], ["O", 0.3189, 0.7845, 0.6921], ["Ti", 0.4974, 0.9725, 0.8699], ["Ti", 0.2626, 0.4926, 0.804], ["Ti", 0.0381, 0.9639, 0.9448], ["Ti", 0.3574, 0.6879, 0.3114], ["O", 0.482, 0.1254, 0.9654], ["O", 0.9718, 0.9046, 0.3805], ["Hf", 0.5819, 0.4988, 0.7788], ["Ti", 0.0128, 0.6072, 0.9045], ["O", 0.7089, 0.9593, 0.2238], ["Hf", 0.4062, 0.2488, 0.7018], ["O", 0.2932, 0.0609, 0.4478], ["Hf", 0.7305, 0.6056, 0.5484], ["O", 0.4891, 0.4328, 0.4414], ["O", 0.3859, 0.6646, 0.4771], ["Hf", 0.4147, 0.9613, 0.3438], ["O", 0.9807, 0.2698, 0.0569], ["O", 0.6386, 0.9136, 0.9563], ["Ti", 0.4098, 0.493, 0.079], ["O", 0.209, 0.6451, 0.8673], ["O", 0.1092, 0.8135, 0.5585], ["O", 0.0748, 0.3008, 0.2613], ["O", 0.2268, 0.19, 0.0463], ["O", 0.4564, 0.0701, 0.7228], ["O", 0.8698, 0.9302, 0.892], ["Ti", 0.0167, 0.1515, 0.1947], ["O", 0.766, 0.4359, 0.182], ["O", 0.9205, 0.4979, 0.0209], ["O", 0.1571, 0.4165, 0.4586], ["Ti", 0.9237, 0.4033, 0.1574], ["Ti", 0.0103, 0.4954, 0.4165], ["Hf", 0.1384, 0.9512, 0.4227], ["O", 0.8839, 0.1722, 0.2951], ["O", 0.38, 0.8905, 0.9349], ["O", 0.6173, 0.3026, 0.3156], ["O", 0.0957, 0.4473, 0.8681], ["O", 0.0097, 0.6568, 0.7449], ["Ti", 0.6799, 0.7956, 0.2813]]}, "structure_after_r2scan": {"lattice_angstrom": [[11.044, 0.234, 0.06], [0.234, 10.991, 0.104], [0.06, 0.104, 10.899]], "sites_fractional": [["O", 0.5469, 0.845, 0.7521], ["Hf", 0.7633, 0.0111, 0.0394], ["Hf", 0.1153, 0.2678, 0.9167], ["Hf", 0.7464, 0.5707, 0.0265], ["O", 0.544, 0.3102, 0.8014], ["O", 0.8846, 0.2252, 0.6549], ["O", 0.1486, 0.9328, 0.0563], ["Hf", 0.241, 0.7939, 0.9858], ["Hf", 0.5928, 0.0469, 0.5828], ["Ti", 0.4618, 0.7739, 0.6228], ["O", 0.9246, 0.6138, 0.4993], ["O", 0.262, 0.3056, 0.8013], ["Hf", 0.8642, 0.0736, 0.7513], ["Ti", 0.1653, 0.5952, 0.1843], ["O", 0.694, 0.4208, 0.9263], ["O", 0.6397, 0.6452, 0.8791], ["O", 0.3242, 0.2939, 0.5234], ["O", 0.8543, 0.6884, 0.9217], ["Ti", 0.4719, 0.2704, 0.4113], ["O", 0.9377, 0.0348, 0.086], ["Ti", 0.3793, 0.1737, 0.1008], ["Hf", 0.7289, 0.798, 0.8215], ["O", 0.1208, 0.8594, 0.8397], ["O", 0.7544, 0.1433, 0.8994], ["O", 0.4327, 0.551, 0.2516], ["O", 0.93, 0.9595, 0.6291], ["O", 0.4704, 0.3236, 0.0793], ["O", 0.5442, 0.2269, 0.5657], ["O", 0.1378, 0.0778, 0.2727], ["Hf", 0.9165, 0.8137, 0.526], ["O", 0.7232, 0.4682, 0.6636], ["O", 0.2203, 0.6008, 0.3484], ["Ti", 0.8979, 0.2034, 0.4944], ["O", 0.2698, 0.8512, 0.3487], ["O", 0.2101, 0.5678, 0.654], ["O", 0.0817, 0.6837, 0.0531], ["O", 0.7394, 0.7081, 0.1557], ["Hf", 0.1933, 0.2327, 0.3898], ["O", 0.7858, 0.7458, 0.6561], ["O", 0.2472, 0.4726, 0.115], ["O", 0.7531, 0.1099, 0.4842], ["O", 0.0368, 0.1152, 0.8532], ["Ti", 0.595, 0.475, 0.2846], ["O", 0.5815, 0.5273, 0.1114], ["O", 0.3508, 0.2471, 0.2851], ["O", 0.754, 0.7905, 0.4271], ["Hf", 0.7022, 0.1295, 0.2991], ["O", 0.0573, 0.1405, 0.4869], ["O", 0.4979, 0.906, 0.5168], ["Hf", 0.3089, 0.4999, 0.5089], ["O", 0.0102, 0.5329, 0.2533], ["O", 0.4055, 0.4557, 0.6805], ["Ti", 0.1543, 0.7386, 0.7073], ["O", 0.4096, 0.5127, 0.9114], ["O", 0.4034, 0.0318, 0.1778], ["O", 0.541, 0.0917, 0.3848], ["O", 0.8903, 0.3696, 0.4438], ["O", 0.6856, 0.1646, 0.1169], ["O", 0.7061, 0.9977, 0.7146], ["Hf", 0.6234, 0.2605, 0.9618], ["O", 0.5052, 0.8031, 0.2907], ["O", 0.567, 0.6376, 0.6372], ["O", 0.6674, 0.58, 0.3762], ["O", 0.2936, 0.7079, 0.1436], ["O", 0.3194, 0.7848, 0.6942], ["Ti", 0.4966, 0.9715, 0.8683], ["Ti", 0.2664, 0.4943, 0.8038], ["Ti", 0.036, 0.9671, 0.9441], ["Ti", 0.3665, 0.6985, 0.3158], ["O", 0.4834, 0.1245, 0.9635], ["O", 0.9751, 0.9014, 0.3779], ["Hf", 0.5845, 0.4977, 0.7766], ["Ti", 0.0162, 0.6115, 0.914], ["O", 0.7121, 0.955, 0.2227], ["Hf", 0.4101, 0.2575, 0.6971], ["O", 0.2858, 0.0643, 0.4513], ["Hf", 0.7332, 0.6044, 0.5496], ["O", 0.478, 0.4344, 0.43], ["O", 0.3918, 0.6661, 0.4817], ["Hf", 0.4101, 0.9677, 0.3481], ["O", 0.988, 0.2711, 0.0558], ["O", 0.6391, 0.9123, 0.9542], ["Ti", 0.4192, 0.4858, 0.0797], ["O", 0.2161, 0.6469, 0.8692], ["O", 0.1083, 0.8107, 0.5584], ["O", 0.0634, 0.3012, 0.2649], ["O", 0.2299, 0.1962, 0.036], ["O", 0.4573, 0.0754, 0.7223], ["O", 0.8724, 0.9269, 0.8922], ["Ti", 0.0114, 0.1484, 0.1935], ["O", 0.7802, 0.4345, 0.1882], ["O", 0.9274, 0.5009, 0.0219], ["O", 0.1438, 0.4113, 0.4656], ["Ti", 0.937, 0.4059, 0.1614], ["Ti", 0.9985, 0.4842, 0.4201], ["Hf", 0.1324, 0.955, 0.4288], ["O", 0.8804, 0.166, 0.2968], ["O", 0.3791, 0.8924, 0.935], ["O", 0.6156, 0.3012, 0.3124], ["O", 0.1049, 0.4523, 0.8761], ["O", 0.0134, 0.6672, 0.7526], ["Ti", 0.6801, 0.7936, 0.2786]]}, "run_times": ["r²SCAN and HSE06 on the channel's crystal in our DFT code (8 atoms): 52 s on 16 vCPUs (AMD EPYC).", "melt, quench and vibrations of the glass with PET-MAD, 6 runs (102 atoms): 2,140 to 2,190 s each on 4 vCPUs (AMD EPYC).", "r²SCAN relaxation of the glass in our DFT code, 6 runs (102 atoms): 198 to 529 s each on 16 vCPUs (AMD EPYC, Intel Xeon).", "levels of the glass in our DFT code, once with HSE06 and twice with dielectric-dependent PBE0, 6 runs (102 atoms): 435 to 1,007 s each on 16 vCPUs (AMD EPYC, Intel Xeon).", "melt and quench of the insulator on the channel with PET-MAD, 10 runs (250 atoms): 838 to 1,617 s each on 16 vCPUs (AMD EPYC, Intel Xeon).", "r²SCAN relaxation of the stack in our DFT code, 10 runs (250 atoms): 435 to 1,362 s each on 16 vCPUs (AMD EPYC, Intel Xeon)."]}